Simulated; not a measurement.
{"formula": "Fr2TiS3", "space_group": "Cmcm", "property": "electric field gradients and quadrupole couplings", "method": {"name": "r²SCAN+rVV10", "program": "dft", "known_error": "In our tests on 74 crystals, 83 quadrupole couplings of various elements lay typically 10% from the measured ones, and within 25% four times in five, though small ones can be far off."}, "notes": ["The gradients are for atoms at rest. Vzz is the tensor's principal value of largest size. A coupling is the size of eQVzz/h, for the isotope's tabulated quadrupole moment Q (Stone, IAEA, INDC(NDS)-0833, 2021). A site's number counts its element's sites in the structure's order.", "We haven't compared a gradient at Fr with measurement, so the known error doesn't cover it.", "The values leave out spin–orbit coupling.", "The remaining notes are on the crystal's structure and ground state.", "Nearly all the compounds of Fr from which the hull is built are copies of like elements' compounds, so a missing competing phase is likelier than usual.", "The gap in r²SCAN+rVV10 is typically 20 to 30% too narrow, by our tests."], "caution": "Some of these results are doubtful; see the notes after them.", "values": {"sites": {"Fr": {"Vzz_1e21_V_per_m2": -13.4, "asymmetry": 0.58}, "Ti": {"Vzz_1e21_V_per_m2": 1.29, "asymmetry": 0.94, "Vzz_axis": "along b (towards a neighbouring S)", "isotope": "49Ti", "quadrupole_coupling_size_MHz": 7.71, "highest_NQR_line_MHz": 1.5}, "S1": {"Vzz_1e21_V_per_m2": -0.52, "asymmetry": 0.29, "isotope": "33S", "quadrupole_coupling_size_MHz": 0.873, "highest_NQR_line_MHz": 0.442}, "S2": {"Vzz_1e21_V_per_m2": -2.14, "asymmetry": 0.7, "isotope": "33S", "quadrupole_coupling_size_MHz": 3.58, "highest_NQR_line_MHz": 1.93}}}, "structure": {"cell": {"a": 12.781, "b": 9.149, "c": 6.544}, "sites": [["Fr", "8g", 0.1561, 0.1589, 0.25], ["Ti", "4c", 0, 0.5773, 0.25], ["S", "4c", 0, 0.8212, 0.25], ["S", "8e", 0.3744, 0, 0]], "relaxed_in": "r²SCAN+rVV10", "starting_structure": "a guess, made by putting other elements into another crystal's structure, with its cell estimated from like compounds, by learned potentials and a fit to DFT's volumes"}, "ground_state": {"method": "r²SCAN+rVV10", "program": "dft", "energy_above_hull_meV_per_atom": 0, "magnetic_order": "none"}, "notes_on_the_results": {"notes": ["Where the asymmetry is near 1, Vzz's sign and axis say little."]}, "run_times": {"this_property": ["r²SCAN+rVV10 single point with electric field gradients (12 atoms, 96 k-points): 64 s on 4 vCPUs (Intel Xeon)."]}}